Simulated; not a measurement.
{"formula": "Ce(SO4)2·4H2O", "space_group": "Fddd", "property": "Seebeck coefficient against doping and temperature", "of": {"carriers": "electrons"}, "method": {"name": "Boltzmann equation at a constant relaxation time, on HSE06's bands with spin–orbit coupling, as our own script fitted them to its levels and r²SCAN's", "program": "The DFT code and BoltzTraP2 26.3.1", "known_error": "In our only tests with gaps over 1 eV in r²SCAN, on three oxides and TiCoSb, whose gaps reach 2.2 eV, it fell short of all 14 measured coefficients, typically by a third. Our checks add no k-points between the lines that a note describes, so a value can occasionally be off by several times what they show, above all where many bands cross near an edge, as in a supercell."}, "notes": ["Each mass is that of one parabolic band with as many electrons and the same conductivity or Seebeck coefficient.", "While one sign of carrier conducts, the coefficient depends on how the relaxation time changes with energy, and not on its length. The second set of values has scattering in proportion to the density of states, which in doped crystals missed measurements by more, nearly always falling short, and sometimes had the wrong sign.", "Doping only moves the Fermi level in the static crystal's bands, which is crude at 10²¹ per cm³. Phonon drag and polarons are left out, and whether the crystal can be so doped or so heated isn't calculated.", "The remaining notes are on the crystal's structure and ground state.", "The gap in r²SCAN+rVV10 is typically 20 to 30% too narrow, by our tests."], "caution": "Some of these results are doubtful; see the notes after them.", "values": {"net_doping_per_cm3": [1e+18, 1e+19, 1e+20, 1e+21], "seebeck_coefficient_microvolt_per_K": {"300 K": [-896, -698, -499, -301], "600 K": [-896, -698, -499, -298], "900 K": [-895, -697, -498, -297]}, "seebeck_coefficient_with_scattering_by_density_of_states_microvolt_per_K": {"300 K": [-908, -710, -511, -312], "600 K": [-901, -703, -504, -303], "900 K": [-898, -700, -502, -300]}, "seebeck_coefficient_by_axis_microvolt_per_K": {"a": {"300 K": [-922, -723, -525, -324], "600 K": [-903, -705, -506, -305], "900 K": [-899, -700, -502, -301]}, "b": {"300 K": [-889, -690, -492, -294], "600 K": [-894, -695, -496, -296], "900 K": [-894, -696, -497, -296]}, "c": {"300 K": [null, null, null, null], "600 K": [null, null, null, null], "900 K": [null, null, null, null]}}, "conductivity_over_relaxation_time_1e18_per_ohm_m_s": {"300 K": [6.1e-05, 0.00061, 0.0061, 0.06], "600 K": [4.3e-05, 0.00043, 0.0043, 0.042], "900 K": [3.2e-05, 0.00032, 0.0032, 0.031]}, "conductivity_over_relaxation_time_by_axis_1e18_per_ohm_m_s": {"a": {"300 K": [4.4e-05, 0.00044, 0.0044, 0.044], "600 K": [3.5e-05, 0.00035, 0.0035, 0.034], "900 K": [2.6e-05, 0.00026, 0.0026, 0.026]}, "b": {"300 K": [0.00014, 0.0013, 0.013, 0.13], "600 K": [9.2e-05, 0.00092, 0.0091, 0.089], "900 K": [6.7e-05, 0.00067, 0.0067, 0.066]}, "c": {"300 K": [null, null, null, null], "600 K": [null, null, null, null], "900 K": [null, null, null, null]}}, "fermi_level_above_the_conduction_band_bottom_eV": {"300 K": [-0.23, -0.17, -0.11, -0.05], "600 K": [-0.49, -0.37, -0.25, -0.13], "900 K": [-0.75, -0.57, -0.39, -0.21]}, "conductivity_mass_in_electron_masses": {"300 K": [460, 460, 460, 470], "600 K": [660, 660, 660, 670], "900 K": [890, 890, 890, 910]}, "seebeck_mass_in_electron_masses": {"300 K": [23, 23, 23, 22], "600 K": [11, 11, 11, 11], "900 K": [7.5, 7.5, 7.5, 7.2]}, "highest_power_factor_over_relaxation_time_1e10_W_per_m_K2_s": {"300 K": 0.54, "600 K": 0.37, "900 K": 0.27}, "doping_at_that_power_factor_per_cm3": {"300 K": 1e+21, "600 K": 1e+21, "900 K": 1e+21}, "seebeck_coefficient_at_that_power_factor_microvolt_per_K": {"300 K": -301, "600 K": -298, "900 K": -297}, "gap_of_these_bands_eV": 2.56}, "structure": {"origin_choice": 2, "cell": {"a": 5.504, "b": 12.199, "c": 26.688}, "sites": [["Ce", "8a", 0.125, 0.125, 0.125], ["H", "32h", 0.0535, 0.0042, 0.3045], ["H", "32h", 0.1228, 0.3485, 0.9781], ["S", "16g", 0.125, 0.125, 0.4319], ["O", "32h", 0.0931, 0.3589, 0.7128], ["O", "32h", 0.0999, 0.0274, 0.8511], ["O", "32h", 0.1064, 0.3151, 0.3053]], "relaxed_in": "r²SCAN+rVV10", "starting_structure": "a calculated one from the Materials Project"}, "ground_state": {"method": "r²SCAN+rVV10", "program": "dft", "energy_above_hull_meV_per_atom": 0, "magnetic_order": "none"}, "notes_on_the_results": {"notes": ["Those differ slightly, which adds to the error of any difference between the runs, and can by itself fail a check.", "The electrons are so heavy that they may hop rather than move in bands, which the calculation assumes.", "The bands are r²SCAN's, corrected by a fit to HSE06's own levels at 30 k-points. Near the edges the fit misses a point that is left out of it by about 3 meV, on average.", "The bands have a gap of 2.56 eV, against a gap of 1.33 eV in r²SCAN with spin–orbit coupling. HSE06 places f bands only roughly, so these results would be unreliable if the narrow f bands of Ce lay near a band edge, which this calculation doesn't tell.", "The electrons are so heavy that their band is probably the f band of Ce, so these values are unreliable.", "The sums count the calculated bands' states within 1.2 eV of the band edges, with BoltzTraP2's limit on the Fermi function's argument (fd._FD_XMAX) set to 60. For the second set, our script finds the mean squared velocity at each energy in bins of 0.005 meV, on up to eight randomly shifted k-meshes.", "BoltzTraP2 interpolated the bands from 198 k-points that symmetry leaves distinct, and misses further points near the edges by about 2 meV. The crystal's lattice planes lie up to 13.3 Å apart, so each k-point near a band edge was put on a line of 16 across the zone, at right angles to those planes. As a check, the sums were repeated with lines of half as many, and with a Fourier series that is smoother from one line to the next, each time with other random shifts. That changes the given tables of Seebeck coefficients and conductivities by 3% or less, with a coefficient's size taken as at least 86 μV/K and at most 500. Any that it changes by over 5%, or doesn't give, is null, as is an axis's coefficient wherever its conductivity is. So is any mass or power factor that rests on one, or itself changes by over 10%, or whose best doping isn't settled.", "The values without an axis are for grains of all orientations side by side. It can conduct under 5% as well along c as it does at best, so the coefficient there is of little use.", "The highest power factor is sought among the dopings of 10¹⁷ to 10²¹ per cm³ that give the coefficient the carriers' own sign, and leave the Fermi level within 0.5 eV of the gap. At 300, 600 and 900 K it is still rising at one of those limits."]}, "run_times": {"this_property": ["r²SCAN single point (46 atoms, 20 k-points): 38 s on 4 vCPUs (AMD EPYC).", "r²SCAN single point (46 atoms, 80 k-points): 21 s on 16 vCPUs (AMD EPYC).", "r²SCAN single point with band energies, 3 runs (46 atoms, 20 k-points): from 13 s (bands at 7 k-points) to 19 s (bands at 42 k-points) on 16 vCPUs (AMD EPYC), summing to 46 s.", "r²SCAN+SOC single point with band energies, 4 runs (46 atoms, 20 k-points): from 35 s (bands at 6 k-points) to 85 s (bands at 36 k-points) on 16 vCPUs (Intel Xeon), summing to 3.3 min.", "Gaussian-process model of a hybrid's correction to the bands, 3 runs: 1 to 2 s each on 4 vCPUs (AMD EPYC), summing to 4 s.", "HSE06+SOC single point with band energies, 4 runs (46 atoms, 12 k-points, bands at 6 k-points, light settings): 5.2 to 11 min each on 32 vCPUs, summing to 31 min.", "r²SCAN+SOC single point with band energies, 3 runs (46 atoms, 20 k-points, bands at 57 k-points): 5.8 to 16 min each on 16 vCPUs (Intel Xeon), summing to 28 min.", "BoltzTraP2, band interpolation and Boltzmann transport, 3 runs (46 atoms, 30 bands): from 20 s (110 irreducible k-points) to 30 s (198 irreducible k-points) on 4 vCPUs (AMD EPYC), summing to 77 s.", "Together these used 26 vCPU-hours."]}}